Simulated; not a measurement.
{"formula": "HfCrP", "space_group": "Pnma", "property": "altermagnetism and spin splitting", "method": {"name": "r²SCAN", "program": "dft", "known_error": "Its classing of a given order agreed with a second analysis for all 137 antiferromagnets in our tests, so it is as sure as the calculated order and structure."}, "notes": ["In the calculated order, spins are opposed in all of the Cr–Cr pairs at 2.69 Å and in none at 3.69 Å. The real crystal's pattern can be another.", "The values leave out spin–orbit coupling.", "The remaining notes are on the crystal's structure and ground state.", "r²SCAN puts the magnetic metals Cr, Fe and Co too low in energy beside many of their compounds, so one that has been made can seem unstable, most of all where that element is among its competing phases.", "r²SCAN can give a metal moments that are too large, or that the real one lacks, and can choose the wrong order."], "values": {"is_altermagnet": false, "largest_spin_moment_within_a_sphere_μB": 2.4, "best_other_order_less_best_altermagnet_meV_per_magnetic_atom": -206}, "structure": {"cell": {"a": 6.36, "b": 3.693, "c": 7.58}, "sites": [["Hf", "4c", 0.0289, 0.25, 0.173], ["Cr", "4c", 0.1379, 0.25, 0.5568], ["P", "4c", 0.2665, 0.25, 0.865]], "relaxed_in": "r²SCAN", "starting_structure": "a calculated one from the Materials Cloud three-dimensional crystals database, as copied in the data set Massive Atomic Diversity"}, "ground_state": {"method": "r²SCAN", "program": "dft", "energy_above_hull_meV_per_atom": 11, "magnetic_order": "antiferromagnetic"}, "notes_on_the_results": {"notes": ["It isn't an altermagnet, since an inversion takes one spin's atoms to the other's, which makes the two spins' bands the same at every k-point. Of the orders that were searched, the best altermagnet lies 206 meV per Cr higher. That compares the best order of each sort on the structure and k-points of the search's rougher runs, and so leaves out what each gains by relaxing."]}}